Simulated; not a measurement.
{"formula": "CsTa3O6(SeO3)2", "space_group": "P-3m1", "property": "a U for most anions' p and metals' d shells, and the gap", "method": {"name": "ACBN0, starting from the crystal as relaxed in r²SCAN", "program": "Octopus 16.4; Quantum ESPRESSO 7.5", "run_in": "PBEsol+U by ACBN0", "as_run": ["Octopus calculated a U, less its J, for each shell below, from its own orbitals and occupations by ACBN0, self-consistently in PBEsol, without spin or spin–orbit coupling and with no atom moved."], "by_quantity": ["band gap: PBEsol with ACBN0's U's"], "in_general": "ACBN0 gives most anions' p shells and most metals' filled or filling d shells a U, from their Hartree–Fock energy, self-consistently in PBEsol without spin–orbit coupling. Its orbitals aren't orthogonalised, which can change gaps by 1 eV. A magnet starts from its ground state's order, and its orbitals' states aren't searched. On 67 crystals, four magnetic, our tests missed measured gaps by 0.5 eV on average, and by up to 2.4. Octopus calculates the U's and the bands, and Quantum ESPRESSO checks the gap with the same U's. Our own scripts read the gaps from them."}, "notes": ["Octopus calculated a U, less its J, for each shell below, from its own orbitals and occupations by ACBN0, self-consistently in PBEsol, without spin or spin–orbit coupling and with no atom moved.", "The band edges were sought on the k-mesh, and at the ground state's own edges and nearest valleys."], "structure": {"cell": {"a": 5.549, "c": 10.662}, "sites": [["Cs", "1a", 0, 0, 0], ["Ta", "1b", 0, 0, 0.5], ["Ta", "2d", "1/3", "2/3", 0.3016], ["Se", "2d", "1/3", "2/3", 0.7501], ["O", "6i", 0.1658, 0.8342, 0.3918], ["O", "6i", 0.4925, 0.5075, 0.8233]], "relaxed_in": "r²SCAN", "starting_structure": "a measured one from the Crystallography Open Database"}, "values": {"band_gap_by_ACBN0_in_eV": 3.74, "mean_U_of_the_most_electronegative_anion's_p_shell_by_ACBN0_in_eV": 6.9}, "notes_on_the_results": {"notes": ["Hubbard U: Ta1 5d 0.73, Ta2 5d 0.39, O1 2p 7.36, O2 2p 6.50 and Se 4p 0.32 eV. No other shell gets one. A state counts towards a U by its share on that shell, so the U is smaller, often by half, where the shell's band mixes with another.", "Band gap: those U's give 3.74 eV (Quantum ESPRESSO, which checks it, gives 3.73 eV). It is indirect, and the least direct one is 3.85 eV. In plain PBEsol, on the same structure, the gap is 2.65 eV."]}, "run_times": {"this_calculation": ["Octopus, PBEsol ACBN0 self-consistent DFT+U ground state with a second run without U (18 atoms, 32 k-points, 34×34×64 real-space grid): 46 min on 16 vCPUs (AMD EPYC)."]}}